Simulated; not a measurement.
{"series": "A free film of wurtzite (P6₃mc) AlN with (0001) faces, at its crystal's own lattice, bare", "what_changes": "the thickness", "about": "These values are gathered from the members' own records, and the series may have further members that aren't given here. A pair of members is compared in the methods that have both. The methods disagree on it if two put it in opposite orders, each by more than any stated margin, and it's otherwise too close to tell if one is within that margin. Signs are counted likewise. A percentage is null where the mean size is within the margin. Agreement between methods doesn't show that they're right.", "quantities": [{"quantity": "the film's energy over the compound's usual crystal, in meV per cation", "methods_and_checks": ["Single points, in VASP unless another code is named, on r²SCAN+rVV10 structures that the learned potential PET-MAD searched, at 0 K with static nuclei. One-shot HSE06 is HSE06's energy and levels on r²SCAN+rVV10's orbitals, without self-consistency. r²SCAN+rVV10's bare surface energies, as means over Wulff shapes, against 17 measured on oxides, nearly all by calorimetry on powders: 28% off on average (our mark is 25%), and 7 are too large in size; the changes between them are 79% off (mark 50%), and 37 of 49 go the right way. This missed our marks. The measurements disagree too: monoclinic ZrO2 has 3.45 J/m² by its heat of solution (Radha et al., 2009), and 1.93 by that of adsorbing water (Drazin and Castro, 2015). r²SCAN+rVV10's shifts of the outer atoms, against 18 from diffraction on TiO2, Al2O3, MgO and ZnO: 64% off on average (our mark is 40%), and 12 are too large in size; 16 of 18 have the right sign. This missed our marks. A search with twice the effort, from another seed, found a lower form, by over 0.02 J/m², in 0 of 40 bare films that keep their phase. The largest gain was 0.00 J/m², or 0% of their mean surface energy. The records give the forms so found, but a film with no such start may have missed as much."], "members": [{"member": "2 layers", "note": "It has left its phase, as it was cut.", "r²SCAN+rVV10": 834.3, "r²SCAN": 741.4, "PBEsol": 736.9, "LDA": 769.9, "one-shot HSE06": 694.2, "HSE06": 693.0}, {"member": "3 layers", "note": "It has left its phase, as it was cut, and its middle fits the layered hexagonal (P6₃/mmc) crystal.", "r²SCAN+rVV10": 711.3, "r²SCAN": 649.3, "PBEsol": 638.8, "LDA": 645.5, "one-shot HSE06": 616.0, "HSE06": 614.9}, {"member": "4 layers", "note": "It has left its phase, as it was cut, and its middle fits the layered hexagonal (P6₃/mmc) crystal.", "r²SCAN+rVV10": 643.0, "r²SCAN": 598.4, "PBEsol": 585.5, "LDA": 579.3, "one-shot HSE06": 571.7, "HSE06": 570.7}, {"member": "5 layers", "note": "It has left its phase, as it was cut, and its middle fits the layered hexagonal (P6₃/mmc) crystal.", "r²SCAN+rVV10": 601.9, "r²SCAN": 568.5, "PBEsol": 553.8, "LDA": 540.4, "one-shot HSE06": 545.7, "HSE06": 544.7}, {"member": "6 layers", "note": "A film that we count as having left this phase is 0.69 J/m² lower in r²SCAN+rVV10. Its faces have over 11 μC/cm² of uncancelled charge. The gap of the film is closed in r²SCAN+rVV10, so electrons may have moved between its faces or into empty states. Its k-mesh is then too coarse, so its energies and the vacuum's step are unsure, and no band edge is given. Any faces with which it leaves its phase are passed over, so its faces needn't be those that it has at other thicknesses.", "r²SCAN+rVV10": 693.8, "r²SCAN": 664.1, "PBEsol": 626.0, "LDA": 643.2}, {"member": "7 layers", "note": "A film that we count as having left this phase is 0.32 J/m² lower in r²SCAN+rVV10. Its faces have over 11 μC/cm² of uncancelled charge. The gap of the film is closed in r²SCAN+rVV10, so electrons may have moved between its faces or into empty states. Its k-mesh is then too coarse, so its energies and the vacuum's step are unsure, and no band edge is given. Any faces with which it leaves its phase are passed over, so its faces needn't be those that it has at other thicknesses.", "r²SCAN+rVV10": 602.1, "r²SCAN": 576.7, "PBEsol": 543.5, "LDA": 558.0}, {"member": "10 layers", "note": "Its faces have over 11 μC/cm² of uncancelled charge. The relaxation of the film didn't fully settle, and a force of 0.03 eV/Å is left. The gap of the film is closed in r²SCAN+rVV10, so electrons may have moved between its faces or into empty states. Its k-mesh is then too coarse, so its energies and the vacuum's step are unsure, and no band edge is given.", "r²SCAN+rVV10": 431.7, "r²SCAN": 413.6, "PBEsol": 389.0, "LDA": 400.9}], "agreement": {"margin": 3.0, "all methods": {"on_each_member's_sign": {"agree": 7, "disagree": 0}, "on_each_pair's_order": {"agree": 19, "disagree": 2}}, "r²SCAN against r²SCAN+rVV10": {"on_each_member's_sign": {"agree": 7, "disagree": 0}, "on_each_pair's_order": {"agree": 19, "disagree": 1, "too_close_to_tell": 1}, "mean_difference": -43.7, "mean_absolute_difference_as_percent_of_the_mean_size": 6.8, "mean_absolute_difference_in_changes_between_members_as_percent_of_their_mean_size": 20.6}, "PBEsol against r²SCAN+rVV10": {"on_each_member's_sign": {"agree": 7, "disagree": 0}, "on_each_pair's_order": {"agree": 20, "disagree": 0, "too_close_to_tell": 1}, "mean_difference": -63.5, "mean_absolute_difference_as_percent_of_the_mean_size": 9.8, "mean_absolute_difference_in_changes_between_members_as_percent_of_their_mean_size": 14.7}, "LDA against r²SCAN+rVV10": {"on_each_member's_sign": {"agree": 7, "disagree": 0}, "on_each_pair's_order": {"agree": 19, "disagree": 0, "too_close_to_tell": 2}, "mean_difference": -54.4, "mean_absolute_difference_as_percent_of_the_mean_size": 8.4, "mean_absolute_difference_in_changes_between_members_as_percent_of_their_mean_size": 10.5}, "one-shot HSE06 against r²SCAN+rVV10": {"on_each_member's_sign": {"agree": 4, "disagree": 0}, "on_each_pair's_order": {"agree": 6, "disagree": 0}, "mean_difference": -90.7, "mean_absolute_difference_as_percent_of_the_mean_size": 13.0, "mean_absolute_difference_in_changes_between_members_as_percent_of_their_mean_size": 36.0}, "HSE06 against r²SCAN+rVV10": {"on_each_member's_sign": {"agree": 4, "disagree": 0}, "on_each_pair's_order": {"agree": 6, "disagree": 0}, "mean_difference": -91.8, "mean_absolute_difference_as_percent_of_the_mean_size": 13.2, "mean_absolute_difference_in_changes_between_members_as_percent_of_their_mean_size": 36.1}}}, {"quantity": "the film's gap, in eV", "methods_and_checks": ["Single points, in VASP unless another code is named, on r²SCAN+rVV10 structures that the learned potential PET-MAD searched, at 0 K with static nuclei. One-shot HSE06 is HSE06's energy and levels on r²SCAN+rVV10's orbitals, without self-consistency. The crystals' ionisation energies in HSE06, one-shot or self-consistent, against 9 from photoemission on oxides and GaN: 7% off on average (our mark is 10%), and 3 are too large in size; the changes between them are 71% off (mark 50%), and 24 of 27 go the right way. This missed our marks. A search with twice the effort, from another seed, found a lower form, by over 0.02 J/m², in 0 of 40 bare films that keep their phase. The largest gain was 0.00 J/m², or 0% of their mean surface energy. The records give the forms so found, but a film with no such start may have missed as much. One-shot gaps are wider than self-consistent ones by 10% in TiO2, 32% in CeO2, and within 5% of them in our other compounds that had both."], "members": [{"member": "2 layers", "note": "It has left its phase, as it was cut.", "r²SCAN+rVV10": 4.48, "one-shot HSE06": 5.12, "HSE06": 5.1}, {"member": "3 layers", "note": "It has left its phase, as it was cut, and its middle fits the layered hexagonal (P6₃/mmc) crystal.", "r²SCAN+rVV10": 4.49, "one-shot HSE06": 5.12, "HSE06": 5.1}, {"member": "4 layers", "note": "It has left its phase, as it was cut, and its middle fits the layered hexagonal (P6₃/mmc) crystal.", "r²SCAN+rVV10": 4.53, "one-shot HSE06": 5.11, "HSE06": 5.08}, {"member": "5 layers", "note": "It has left its phase, as it was cut, and its middle fits the layered hexagonal (P6₃/mmc) crystal.", "r²SCAN+rVV10": 4.3, "one-shot HSE06": 4.88, "HSE06": 4.85}, {"member": "6 layers", "note": "A film that we count as having left this phase is 0.69 J/m² lower in r²SCAN+rVV10. Its faces have over 11 μC/cm² of uncancelled charge. The gap of the film is closed in r²SCAN+rVV10, so electrons may have moved between its faces or into empty states. Its k-mesh is then too coarse, so its energies and the vacuum's step are unsure, and no band edge is given. Any faces with which it leaves its phase are passed over, so its faces needn't be those that it has at other thicknesses."}, {"member": "7 layers", "note": "A film that we count as having left this phase is 0.32 J/m² lower in r²SCAN+rVV10. Its faces have over 11 μC/cm² of uncancelled charge. The gap of the film is closed in r²SCAN+rVV10, so electrons may have moved between its faces or into empty states. Its k-mesh is then too coarse, so its energies and the vacuum's step are unsure, and no band edge is given. Any faces with which it leaves its phase are passed over, so its faces needn't be those that it has at other thicknesses."}, {"member": "10 layers", "note": "Its faces have over 11 μC/cm² of uncancelled charge. The relaxation of the film didn't fully settle, and a force of 0.03 eV/Å is left. The gap of the film is closed in r²SCAN+rVV10, so electrons may have moved between its faces or into empty states. Its k-mesh is then too coarse, so its energies and the vacuum's step are unsure, and no band edge is given."}], "agreement": {"margin": 0.05, "all methods": {"on_each_member's_sign": {"agree": 4, "disagree": 0}, "on_each_pair's_order": {"agree": 3, "disagree": 0, "too_close_to_tell": 3}}, "one-shot HSE06 against r²SCAN+rVV10": {"on_each_member's_sign": {"agree": 4, "disagree": 0}, "on_each_pair's_order": {"agree": 3, "disagree": 0, "too_close_to_tell": 3}, "mean_difference": 0.607, "mean_absolute_difference_as_percent_of_the_mean_size": 13.7, "mean_absolute_difference_in_changes_between_members_as_percent_of_their_mean_size": 32.9}, "HSE06 against r²SCAN+rVV10": {"on_each_member's_sign": {"agree": 4, "disagree": 0}, "on_each_pair's_order": {"agree": 3, "disagree": 0, "too_close_to_tell": 3}, "mean_difference": 0.582, "mean_absolute_difference_as_percent_of_the_mean_size": 13.1, "mean_absolute_difference_in_changes_between_members_as_percent_of_their_mean_size": 38.6}}}, {"quantity": "the vacuum's level beside the polarisation's negative face, over that beside its positive one, in eV", "methods_and_checks": ["Single points, in VASP unless another code is named, on r²SCAN+rVV10 structures that the learned potential PET-MAD searched, at 0 K with static nuclei. One-shot HSE06 is HSE06's energy and levels on r²SCAN+rVV10's orbitals, without self-consistency. It hasn't been checked against measurements. A search with twice the effort, from another seed, found a lower form, by over 0.02 J/m², in 0 of 40 bare films that keep their phase. The largest gain was 0.00 J/m², or 0% of their mean surface energy. The records give the forms so found, but a film with no such start may have missed as much."], "members": [{"member": "2 layers", "note": "It has left its phase, as it was cut.", "r²SCAN+rVV10": 0.0, "r²SCAN": 0.0, "PBEsol": 0.0, "LDA": 0.0}, {"member": "3 layers", "note": "It has left its phase, as it was cut, and its middle fits the layered hexagonal (P6₃/mmc) crystal.", "r²SCAN+rVV10": 0.0, "r²SCAN": 0.0, "PBEsol": 0.0, "LDA": 0.0}, {"member": "4 layers", "note": "It has left its phase, as it was cut, and its middle fits the layered hexagonal (P6₃/mmc) crystal.", "r²SCAN+rVV10": 0.02, "r²SCAN": 0.02, "PBEsol": 0.02, "LDA": 0.02}, {"member": "5 layers", "note": "It has left its phase, as it was cut, and its middle fits the layered hexagonal (P6₃/mmc) crystal.", "r²SCAN+rVV10": 0.04, "r²SCAN": 0.04, "PBEsol": 0.04, "LDA": 0.04}, {"member": "6 layers", "note": "A film that we count as having left this phase is 0.69 J/m² lower in r²SCAN+rVV10. Its faces have over 11 μC/cm² of uncancelled charge. The gap of the film is closed in r²SCAN+rVV10, so electrons may have moved between its faces or into empty states. Its k-mesh is then too coarse, so its energies and the vacuum's step are unsure, and no band edge is given. Any faces with which it leaves its phase are passed over, so its faces needn't be those that it has at other thicknesses.", "r²SCAN+rVV10": 1.85, "r²SCAN": 1.91, "PBEsol": 1.85, "LDA": 2.04}, {"member": "7 layers", "note": "A film that we count as having left this phase is 0.32 J/m² lower in r²SCAN+rVV10. Its faces have over 11 μC/cm² of uncancelled charge. The gap of the film is closed in r²SCAN+rVV10, so electrons may have moved between its faces or into empty states. Its k-mesh is then too coarse, so its energies and the vacuum's step are unsure, and no band edge is given. Any faces with which it leaves its phase are passed over, so its faces needn't be those that it has at other thicknesses.", "r²SCAN+rVV10": 2.3, "r²SCAN": 2.36, "PBEsol": 2.21, "LDA": 2.41}, {"member": "10 layers", "note": "Its faces have over 11 μC/cm² of uncancelled charge. The relaxation of the film didn't fully settle, and a force of 0.03 eV/Å is left. The gap of the film is closed in r²SCAN+rVV10, so electrons may have moved between its faces or into empty states. Its k-mesh is then too coarse, so its energies and the vacuum's step are unsure, and no band edge is given.", "r²SCAN+rVV10": 2.41, "r²SCAN": 2.46, "PBEsol": 2.22, "LDA": 2.48}], "agreement": {"margin": 0.05, "all methods": {"on_each_member's_sign": {"agree": 3, "disagree": 0, "too_close_to_tell": 4}, "on_each_pair's_order": {"agree": 14, "disagree": 0, "too_close_to_tell": 7}}, "r²SCAN against r²SCAN+rVV10": {"on_each_member's_sign": {"agree": 3, "disagree": 0, "too_close_to_tell": 4}, "on_each_pair's_order": {"agree": 15, "disagree": 0, "too_close_to_tell": 6}, "mean_difference": 0.0243, "mean_absolute_difference_as_percent_of_the_mean_size": 2.6, "mean_absolute_difference_in_changes_between_members_as_percent_of_their_mean_size": 2.6}, "PBEsol against r²SCAN+rVV10": {"on_each_member's_sign": {"agree": 3, "disagree": 0, "too_close_to_tell": 4}, "on_each_pair's_order": {"agree": 14, "disagree": 0, "too_close_to_tell": 7}, "mean_difference": -0.04, "mean_absolute_difference_as_percent_of_the_mean_size": 4.2, "mean_absolute_difference_in_changes_between_members_as_percent_of_their_mean_size": 5.5}, "LDA against r²SCAN+rVV10": {"on_each_member's_sign": {"agree": 3, "disagree": 0, "too_close_to_tell": 4}, "on_each_pair's_order": {"agree": 15, "disagree": 0, "too_close_to_tell": 6}, "mean_difference": 0.0529, "mean_absolute_difference_as_percent_of_the_mean_size": 5.6, "mean_absolute_difference_in_changes_between_members_as_percent_of_their_mean_size": 6.3}}}, {"quantity": "the polar shift in the film's middle, as a percentage of the crystal's", "methods_and_checks": ["Single points, in VASP unless another code is named, on r²SCAN+rVV10 structures that the learned potential PET-MAD searched, at 0 K with static nuclei. One-shot HSE06 is HSE06's energy and levels on r²SCAN+rVV10's orbitals, without self-consistency. It hasn't been checked against measurements. A search with twice the effort, from another seed, found a lower form, by over 0.02 J/m², in 0 of 40 bare films that keep their phase. The largest gain was 0.00 J/m², or 0% of their mean surface energy. The records give the forms so found, but a film with no such start may have missed as much."], "members": [{"member": "2 layers", "note": "It has left its phase, as it was cut."}, {"member": "3 layers", "note": "It has left its phase, as it was cut, and its middle fits the layered hexagonal (P6₃/mmc) crystal."}, {"member": "4 layers", "note": "It has left its phase, as it was cut, and its middle fits the layered hexagonal (P6₃/mmc) crystal."}, {"member": "5 layers", "note": "It has left its phase, as it was cut, and its middle fits the layered hexagonal (P6₃/mmc) crystal."}, {"member": "6 layers", "note": "A film that we count as having left this phase is 0.69 J/m² lower in r²SCAN+rVV10. Its faces have over 11 μC/cm² of uncancelled charge. The gap of the film is closed in r²SCAN+rVV10, so electrons may have moved between its faces or into empty states. Its k-mesh is then too coarse, so its energies and the vacuum's step are unsure, and no band edge is given. Any faces with which it leaves its phase are passed over, so its faces needn't be those that it has at other thicknesses.", "r²SCAN+rVV10": 83.0}, {"member": "7 layers", "note": "A film that we count as having left this phase is 0.32 J/m² lower in r²SCAN+rVV10. Its faces have over 11 μC/cm² of uncancelled charge. The gap of the film is closed in r²SCAN+rVV10, so electrons may have moved between its faces or into empty states. Its k-mesh is then too coarse, so its energies and the vacuum's step are unsure, and no band edge is given. Any faces with which it leaves its phase are passed over, so its faces needn't be those that it has at other thicknesses.", "r²SCAN+rVV10": 84.0}, {"member": "10 layers", "note": "Its faces have over 11 μC/cm² of uncancelled charge. The relaxation of the film didn't fully settle, and a force of 0.03 eV/Å is left. The gap of the film is closed in r²SCAN+rVV10, so electrons may have moved between its faces or into empty states. Its k-mesh is then too coarse, so its energies and the vacuum's step are unsure, and no band edge is given.", "r²SCAN+rVV10": 91.0}]}]}